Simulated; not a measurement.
{"formula": "C4H3N3O4Zn", "space_group": "Pca2_1", "property": "effective masses", "method": {"name": "r²SCAN+rVV10 without spin–orbit coupling or phonons, as the bare bands' conductivity masses, averaged over each edge's carriers at 300 K", "program": "The DFT code and BoltzTraP2 26.3.1"}, "notes": ["The layers lie in the bc plane.", "A carrier's mass is the harmonic mean over directions.", "The distance to the next band is the least at one k-point, among the states within 0.1 eV of the edge.", "A density-of-states mass gives the effective density of states at 300 K, and can lie under the conductivity mass where a band isn't parabolic.", "Coordinates of k are in the reciprocal axes of the conventional cell.", "The remaining notes are on the crystal's structure and ground state.", "The gap in r²SCAN+rVV10 is typically 20 to 30% too narrow, by our tests."], "caution": "Some of these results are doubtful; see the notes after them.", "structure": {"cell": {"a": 13.982, "b": 4.546, "c": 10.662}, "sites": [["Zn", "4a", 0.1478, 0.215, 0], ["C", "4a", 0.0346, 0.7436, 0.0199], ["C", "4a", 0.1324, 0.9736, 0.7387], ["C", "4a", 0.1813, 0.9691, 0.6253], ["C", "4a", 0.2366, 0.207, 0.2591], ["O", "4a", 0.0209, 0.0171, 0.0191], ["O", "4a", 0.0876, 0.4084, 0.2557], ["O", "4a", 0.1158, 0.6333, 0.9991], ["O", "4a", 0.1766, 0.4648, 0.4224], ["N", "4a", 0.1623, 0.3701, 0.3151], ["N", "4a", 0.1853, 0.1258, 0.823], ["N", "4a", 0.2354, 0.1171, 0.1395], ["H", "4a", 0.0267, 0.4008, 0.5383], ["H", "4a", 0.064, 0.8789, 0.7621], ["H", "4a", 0.1606, 0.8716, 0.5374]], "relaxed_in": "r²SCAN+rVV10", "starting_structure": "a measured one from the Crystallography Open Database"}, "values": {"electron_mass_mₑ": 26, "electron_masses_by_direction_mₑ": {"along c": 18, "along b": 26, "along a": 50}, "electron_mass_within_layers_mₑ": 21, "electron_density_of_states_mass_mₑ": 15, "effective_density_of_conduction_states_at_300_K_per_cm3": 1.4e+21, "conduction_bottom_at": "zone-boundary point k = (0, 0.5, 0)", "distance_to_the_next_conduction_band_eV": 0.0, "hole_mass_mₑ": 6.2, "hole_masses_by_direction_mₑ": {"along b": 3.0, "along c": 8.2, "along a": 38}, "hole_mass_within_layers_mₑ": 4.4, "hole_density_of_states_mass_mₑ": 6.6, "effective_density_of_valence_states_at_300_K_per_cm3": 4.2e+20, "valence_top_at": "zone-boundary point k = (0, 0.5, 0)", "distance_to_the_next_valence_band_eV": 0.0}, "ground_state": {"method": "r²SCAN+rVV10", "program": "dft", "energy_above_hull_meV_per_atom": 388, "magnetic_order": "none"}, "notes_on_the_results": {"on_the_method": {"known_error": "We have no test on bands as narrow as its electrons' and holes', whose masses depend strongly on the functional, and whose real carriers often hop as small polarons."}}, "run_times": {"this_property": ["r²SCAN+rVV10 single point with band energies, 5 runs (60 atoms, 16 k-points): from 17 s (bands at 9 k-points) to 2.7 min (bands at 320 k-points) on 16 vCPUs (AMD EPYC), summing to 6.6 min.", "BoltzTraP2, band interpolation and Boltzmann transport (60 atoms, 8 bands, 97 irreducible k-points): 4 s on 4 vCPUs (AMD EPYC).", "Together these used 1.8 vCPU-hours."]}}